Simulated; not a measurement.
{"formula": "Nb6RhSb", "space_group": "Pm-3", "property": "electric field gradients and quadrupole couplings", "method": {"name": "r²SCAN", "program": "dft", "known_error": "In our tests on 74 crystals, none a known magnet or with a U, 83 quadrupole couplings lay typically 10% from the measured ones, but small ones can be far off, and in four salts with nearly degenerate d orbitals Fe's Mössbauer splittings were mostly 1.6 to 3 times too large."}, "notes": ["The gradients are for atoms at rest. Vzz is the tensor's principal value of largest size. A coupling is the size of eQVzz/h, for the isotope's tabulated quadrupole moment Q (Stone, IAEA, INDC(NDS)-0833, 2021).", "Spin–orbit coupling is left out, which can move the gradients at and beside Sb. In our tests it moved some heavy elements' by next to nothing, and Bi's in Bi₂Se₃ by over half.", "The gradients are those of the magnetic state, whose order, uneven filling of the orbitals or slight distortion can give a site a gradient or an asymmetry that the structure's symmetry forbids. Where it makes a site's atoms differ, the largest is given. An NQR line leaves out the hyperfine field of that order, which would split it."], "caution": "The crystal's structure or ground state is in some doubt; see the notes after the results.", "values": {"sites": {"Nb": {"Vzz_1e21_V_per_m2": -8.01, "asymmetry": 0.45, "Vzz_axis": "along ⟨100⟩", "isotope": "93Nb", "quadrupole_coupling_size_MHz": 62.0, "highest_NQR_line_MHz": 10.2}, "Rh": {"Vzz_1e21_V_per_m2": 0.0}, "Sb": {"Vzz_1e21_V_per_m2": 0.0}}}, "structure": {"cell": {"a": 5.217}, "sites": [["Nb", "6f", 0.2444, 0, 0.5], ["Rh", "1a", 0, 0, 0], ["Sb", "1b", 0.5, 0.5, 0.5]], "relaxed_in": "r²SCAN", "starting_structure": "a calculated one from the Open Quantum Materials Database"}, "ground_state": {"method": "r²SCAN", "program": "dft", "energy_above_hull_meV_per_atom": 93, "magnetic_order": "ferromagnetic"}, "notes_on_the_results": {"notes": ["By Löwdin's projections, Nb's d orbitals hold 4.38 electrons, and dxy + dx²−y² − (dxz + dyz)/2 − dz² is +0.13, with z along the axis of Vzz. These counts move charge from anions to cations, so they compare only between sites with like neighbours, and to about 0.03 electron. A positive imbalance makes Vzz more positive, but uneven p orbitals, which aren't counted, often outweigh it.", "The remaining notes are on the crystal's structure and ground state.", "DFT often gives a metal weak moments that the real one lacks, so this one's may not be real."]}, "run_times": {"this_property": ["r²SCAN single point with electric field gradients, 2 runs (8 atoms, spin-polarised): 25 s (1,372 k-points) and 37 s (2,662 k-points) on 16 vCPUs (AMD EPYC).", "r²SCAN single point (8 atoms, 686 k-points, spin-polarised): 42 s on 4 vCPUs (AMD EPYC).", "Together these used 19 vCPU-minutes."]}}